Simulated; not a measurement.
{"formula": "Ag3Cu3P2S8", "space_group": "P1", "property": "point defect", "of": {"defect": "Cu on Ag's site", "site": ["Ag", "1a", 0.0079, 0.474, 0.7398]}, "method": {"name": "r²SCAN supercell at one k-point, searched from several starting structures in PBEsol, corrected for its size, and set against HSE06's band edges", "program": "VASP 6.6.1, with our DFT code for the band edges and the permittivity, and pydefect 0.10.1 for the correction", "known_error": "This sort of defect wasn't checked systematically, but donors' levels deeper than 0.1 eV were 0.4 eV from measured ones on average, and anion vacancies' 0.6 eV; formation energies were 0.5 eV off for Schottky and Frenkel pairs, nearly all in halides, and a like calculation of neutral oxygen vacancies was 0.8 eV off."}, "notes": ["Where Cu has a partly filled d or f shell, its levels are less sure, since r²SCAN misplaces such a shell.", "An electron that might trap itself beside it wasn't sought. Only the nearest neighbours are listed, so longer bonds may be left out.", "The remaining notes are on the crystal's structure and ground state.", "r²SCAN puts Cu's and Ag's filled d levels too high, so such a compound's gap is typically 0.6 to 1.1 eV too narrow, and can close."], "values": {"host_band_gap_eV": 2.33, "stable_charges": [0], "transition_levels": [], "formation_energy_with_fermi_level_at_valence_band_top_eV": {"0": -0.02, "-1": 2.37, "-2": 4.78}, "formation_energy_with_fermi_level_in_mid_gap_eV": -0.02, "growth_for_these_energies": {"favours_the_defect": "most", "chemical_potentials_from_elements_at_0_K_eV": {"Cu": -0.29, "Ag": 0.0}, "in_equilibrium_with": ["the phases into which the crystal would decompose, in its place", "solid Ag₃PS₄ from the Materials Project", "solid AgCu₂PS₄ from the Materials Project"]}}, "structure": {"cell": {"a": 6.261, "b": 6.365, "c": 7.705, "alpha": 89.59, "beta": 89.63, "gamma": 89.48}, "sites": [["Ag", "1a", 0, 0, 0], ["Ag", "1a", 0.0079, 0.474, 0.7398], ["Ag", "1a", 0.4834, 0.2983, 0.4914], ["Cu", "1a", 0.0023, 0.4863, 0.2464], ["Cu", "1a", 0.4877, 0.8577, 0.7512], ["Cu", "1a", 0.494, 0.8416, 0.2468], ["P", "1a", 0.4944, 0.3482, 0.0019], ["P", "1a", 0.9805, 0.974, 0.4919], ["S", "1a", 0.313, 0.9351, 0.4967], ["S", "1a", 0.3624, 0.5026, 0.2161], ["S", "1a", 0.4001, 0.0326, 1.0012], ["S", "1a", 0.4005, 0.5022, 0.7772], ["S", "1a", 0.821, 0.363, 0.0141], ["S", "1a", 0.8521, 0.8471, 0.7159], ["S", "1a", 0.859, 0.8161, 0.278], ["S", "1a", 0.8894, 0.2846, 0.4752]], "relaxed_in": "r²SCAN", "starting_structure": "a calculated one from the Materials Project"}, "ground_state": {"method": "r²SCAN", "program": "our DFT code", "energy_above_hull_meV_per_atom": 6, "magnetic_order": "none"}, "notes_on_the_results": {"notes": ["Charges from +2 to −2 were calculated, in a supercell of 64 atoms whose images lie 11.8 Å apart. There, at one mean-value k-point, away from Γ, VASP relaxed 18 defect structures with PBEsol, and then, with r²SCAN, the best at each charge that the defect held. A relaxation stops, often at its first step in the second functional, once it is predicted to gain under 4 meV more in the first or 8 meV in the second, and that gain is counted. One that runs out of steps may have up to 50 meV left. The size correction (after Kumagai and Oba) uses a static permittivity of 9.3 to 9.9 by axis. Of three sites it is on the one that is lowest at a charge of 0, by 0.20 and 0.24 eV in PBEsol. Its other charges were started only there, and on another site its levels may differ.", "Aligned by the mean electrostatic potential, HSE06's valence-band top lies 0.65 eV below r²SCAN's, and its conduction-band bottom 0.22 eV above r²SCAN's, whose gap is 1.47 eV with the supercell's settings. Unless it is said below, a deep level stays put while those edges move, so its depth changes by that edge's shift.", "The defect is neutral at every Fermi level, with no level in the gap. No negative state was found to be stable in the gap (though the crossing (0/−1) lies only 0.06 eV inside the conduction band).", "At a charge of 0, it has 4 S at 2.32 to 2.35 Å, where Ag had 4 S at 2.48 to 2.56 Å.", "At a charge of −2 it or the atoms near it can rearrange, but the best such structure that was found misses being stable by 0.13 eV where it comes nearest: it has 4 S at 2.26 to 2.34 Å, where Ag had 4 S at 2.48 to 2.56 Å.", "These energies put the crystal 6 meV per atom above its competing phases of other formulas, which is within the functional's error, so it is taken as level with them, which narrows the chemical potentials' range or fixes them.", "When neutral it costs about nothing, so it mixes freely with the host."]}, "run_times": {"this_property": ["Our DFT code, r²SCAN single point (16 atoms, 36 k-points): 21 s on 4 vCPUs (AMD EPYC).", "Our DFT code, HSE06 single point with band energies (16 atoms, 54 k-points, bands at 4 k-points): 3.0 min on 32 vCPUs (AMD EPYC).", "Our DFT code, r²SCAN single point with band energies (16 atoms, 64 k-points, bands at 4 k-points): 13 s on 16 vCPUs (AMD EPYC).", "Our DFT code, r²SCAN DFPT Γ-point phonons, permittivity and Born charges with their ground state (16 atoms, 54 k-points, further k-points of its own for the field's response): 3.4 min on 16 vCPUs (AMD EPYC).", "pydefect, finite-size charge corrections, 15 runs: 2 to 3 s each on 4 vCPUs (Intel Xeon), summing to 33 s.", "Its runs, timed or not, include those on the perfect crystal, and any on an element, but not those behind its hull of competing phases."]}}